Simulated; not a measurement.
{"series": "Capture at the levels of Y_Si in β-Si₃N₄", "what_changes": "the charge", "about": "These values are gathered from the members' own records, and the series may have further members that aren't given here. A pair of members is compared in the methods that have both. The methods disagree on it if two put it in opposite orders, each by more than any stated margin, and it's otherwise too close to tell if one is within that margin. Signs are counted likewise. A percentage is null where the mean size is within the margin. Agreement between methods doesn't show that they're right.", "quantities": [{"quantity": "the level above the valence band, in eV", "methods_and_checks": ["DFT, in supercells of 120 to 224 sites, with the screened hybrid HSE06, r²SCAN with 1/ε∞ of exact exchange (DD-r²SCAN), the middle-range hybrid HISS and plain r²SCAN. Each has its own band edges and its own curves, along the line between the two charges' minima. A small v is a vacancy. HSE06's levels passed their lab check, missing 55 measured ones, mostly in Si, Ge and GaN, by 0.13 eV on average (10% of the gap), while HISS's and r²SCAN's failed it. HSE06's differences within a host missed by 0.14 eV, nearly their own mean size, its only three in oxides were about 0.4 eV too shallow, and no gate oxide or silicon nitride was checked."], "members": [{"member": "(+1/0)", "note": "Its own record has further notes. In Y_Si(+1), Y has left its site. In Y_Si(0), Y has left its site. It's outside the gap in r²SCAN.", "HSE06": 0.34, "DD-r²SCAN": 0.85, "HISS": 0.71, "r²SCAN": -0.1}, {"member": "(0/-1)", "HSE06": 0.64, "DD-r²SCAN": 1.2, "HISS": 1.06, "r²SCAN": 0.2}, {"member": "(-2/-3)", "note": "-2 is never the stable charge. Its own record has further notes.", "HSE06": 4.98, "DD-r²SCAN": 5.65, "HISS": 5.59, "r²SCAN": 4.43}], "agreement": {"margin": 0.03, "all methods": {"on_each_pair's_order": {"disagree": 0}}, "DD-r²SCAN against HSE06": {"on_each_member's_sign": {"disagree": 0}, "on_each_pair's_order": {"disagree": 0}, "mean_difference": 0.58, "mean_absolute_difference_as_percent_of_the_mean_size": 29.2, "mean_absolute_difference_in_changes_between_members_as_percent_of_their_mean_size": 3.4}, "HISS against HSE06": {"on_each_member's_sign": {"disagree": 0}, "on_each_pair's_order": {"disagree": 0}, "mean_difference": 0.467, "mean_absolute_difference_as_percent_of_the_mean_size": 23.5, "mean_absolute_difference_in_changes_between_members_as_percent_of_their_mean_size": 5.2}, "r²SCAN against HSE06": {"on_each_pair's_order": {"disagree": 0}, "mean_difference": -0.477, "mean_absolute_difference_as_percent_of_the_mean_size": 24.0, "mean_absolute_difference_in_changes_between_members_as_percent_of_their_mean_size": 2.4}}}, {"quantity": "the mean of the two charges' relaxation energies, in eV", "methods_and_checks": ["DFT, in supercells of 120 to 224 sites, with the screened hybrid HSE06, r²SCAN with 1/ε∞ of exact exchange (DD-r²SCAN), the middle-range hybrid HISS and plain r²SCAN. Each has its own band edges and its own curves, along the line between the two charges' minima. A small v is a vacancy. These missed their lab check: 20 in HSE06, mostly in GaN, were too large by 0.17 eV on average (53% of their mean), as an offset and not a factor, though changes within a host were good to 28%."], "members": [{"member": "(+1/0)", "note": "Its own record has further notes. In Y_Si(+1), Y has left its site. In Y_Si(0), Y has left its site. r²SCAN's rests on an extended curve.", "HSE06": 0.79, "DD-r²SCAN": 0.91, "HISS": 0.99, "r²SCAN": 0.61}, {"member": "(0/-1)", "note": "HSE06's and r²SCAN's rest on an extended curve.", "HSE06": 0.74, "DD-r²SCAN": 0.86, "HISS": 0.92}, {"member": "(-2/-3)", "note": "-2 is never the stable charge. Its own record has further notes.", "HSE06": 1.81, "DD-r²SCAN": 1.92, "HISS": 1.98, "r²SCAN": 1.75}]}, {"quantity": "the classical barrier to capturing a hole, in eV, where the level is in the gap and the curves give one under 2.5", "methods_and_checks": ["DFT, in supercells of 120 to 224 sites, with the screened hybrid HSE06, r²SCAN with 1/ε∞ of exact exchange (DD-r²SCAN), the middle-range hybrid HISS and plain r²SCAN. Each has its own band edges and its own curves, along the line between the two charges' minima. A small v is a vacancy. These missed their lab check: half of 16 in HSE06 were 0.12 to 2.3 eV where the measured activation energy is under 0.09, so a high one doesn't show that the real capture is slow."], "members": [{"member": "(+1/0)", "note": "Its own record has further notes. In Y_Si(+1), Y has left its site. In Y_Si(0), Y has left its site. DD-r²SCAN's rests on an extended curve.", "HSE06": 0.05, "DD-r²SCAN": 0.0, "HISS": 0.01}, {"member": "(0/-1)", "note": "HSE06's, DD-r²SCAN's, HISS's and r²SCAN's rest on an extended curve.", "HSE06": 0.0, "DD-r²SCAN": 0.07, "HISS": 0.01, "r²SCAN": 0.05}, {"member": "(-2/-3)", "note": "-2 is never the stable charge. Its own record has further notes. HSE06's is not found, as too few points count. r²SCAN's rests on an extended curve."}]}]}